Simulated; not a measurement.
{"formula": "Rb2K3Br5", "space_group": "C2/m", "property": "spin–orbit splittings at the band edges", "method": {"name": "r²SCAN with spin–orbit coupling", "program": "dft", "known_error": "In our tests on 11 semiconductors with no atom heavier than tellurium, r²SCAN's split-off energies were typically 5% under the measured ones (in Carrier and Wei, arXiv:cond-mat/0403409), while its gaps are usually too narrow, and its spin splittings have had only one test against measurement (Sakano et al., arXiv:1205.3005)."}, "notes": ["The bands, and so the gap, were made self-consistent with spin–orbit coupling, with no atom moved.", "The crystal has an inversion, which with time reversal keeps every level twofold, so no band's spins are split.", "The remaining notes are on the crystal's structure and ground state.", "The gap of a halide in r²SCAN+rVV10 is typically 25 to 35% too narrow, by our tests."], "values": {"r²SCAN_gap_without_the_coupling_eV": 4.69, "r²SCAN_gap_with_the_coupling_eV": 4.58, "valence_top_at": "Γ", "conduction_bottom_at": "Γ", "valence_spin_splitting_meV": 0, "valence_spin_splitting_coefficient_α_eV_Å": 0, "conduction_spin_splitting_meV": 0, "conduction_spin_splitting_coefficient_α_eV_Å": 0}, "structure": {"cell": {"a": 16.996, "b": 4.536, "c": 12.125, "beta": 126.5}, "sites": [["Rb", "4i", 0.1704, 0, 0.7689], ["K", "2a", 0, 0, 0], ["K", "4i", 0.3863, 0, 0.6266], ["Br", "2d", 0, 0.5, 0.5], ["Br", "4i", 0.2069, 0, 0.3028], ["Br", "4i", 0.4018, 0, 0.0837]], "relaxed_in": "r²SCAN+rVV10", "starting_structure": "a calculated one from the Alexandria database"}, "ground_state": {"method": "r²SCAN+rVV10", "program": "dft", "energy_above_hull_meV_per_atom": 44, "magnetic_order": "none"}, "notes_on_the_results": {"notes": ["Without the coupling, neither edge is a threefold level that lies clear of the other bands, so no split-off energy is given."]}, "run_times": {"this_property": ["r²SCAN single point, 2 runs (10 atoms): 6 s (30 k-points) and 13 s (120 k-points) on 4 vCPUs (Intel Xeon).", "r²SCAN single point with band energies (10 atoms, 30 k-points, bands at 63 k-points): 4 s on 16 vCPUs (Intel Xeon).", "r²SCAN single point with band energies (10 atoms, 30 k-points, bands at 5 k-points): 6 s on 4 vCPUs (Intel Xeon).", "r²SCAN+SOC single point with band energies (10 atoms, 30 k-points, with a search for the band edges over many further k-points): 11 s on 16 vCPUs (Intel Xeon).", "Together these used 5.7 vCPU-minutes."]}}